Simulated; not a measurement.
{"what": "The passage of one Cr atom through graphene with a six-atom hole (one ring) whose 6 rim atoms each carry one F.", "series": ["Metals through graphene with a six-atom hole (one ring) whose 6 rim atoms each carry one F (the metal changes)", "Cr through openings in graphene (the opening changes)"], "method": "Plane-wave PAW DFT in our DFT code, with a smooth cutoff about 570 eV, Gaussian smearing of 0.05 eV, a dipole correction and a search for lower electronic states at each minimum and top. Structures, and every value that names no other method, are from r²SCAN+rVV10 on a shifted 2×2 k-mesh, at its own lattice constant. The values of HSE06+rVV10, rev-vdW-DF2, RPBE are single points at those structures, and not their own minima or saddles. HSE06's rVV10 has our DFT code's own fitted damping. RPBE has no dispersion. Each value under energies includes the change that r²SCAN+rVV10 gave on a shifted 4×4 k-mesh. The periodic cell is neutral, with one guest, and the sheet free-standing, with no substrate, metal film or field. Energies are static, with no zero-point or thermal terms, and with collinear spin and no spin–orbit coupling.", "search": "The learned potential PET-MAD-S 1.6 proposed the structures: it dropped the atom on up to ten spots of each face (or of one, where they're alike) and put it at 16 random places in the sheet, all within 2.3 Å of the defect's middle, and relaxed 2 ways through, of which 1 had its minima relaxed in DFT. The minima and tops given here were then relaxed in r²SCAN+rVV10, with every atom free and the cell fixed, the tops by a climbing elastic band. The atom was also dropped into the widest channel in r²SCAN+rVV10 itself. The path is the lowest over all those hops, which may be joined through copies by symmetry. Hops that looked far lower than the highest weren't climbed. No path was tried on which the atom stays behind in place of one of the sheet's, so a lower route may exist.", "lab_check": "The barriers are unchecked, as we found no measured one for a metal's passage through a known opening. Against related measurements, mostly on supported sheets or bulk crystals, r²SCAN+rVV10 missed two of our marks. Taking a top under the free atom's energy plus 0.3 eV as passable, it gave 4 of 5 reported outcomes (3 of them inferred with DFT's help), but not the only one that was blocked, Au at bilayer silica. For K on graphene it gave a binding 46% (0.46 eV) stronger, and a height just over 7% lower, than those on graphite, against marks of 25% and 7%. It met our marks on 6 bond lengths in graphene's holes (1.2% off on average; 4 are EXAFS fits of N-doped carbon powders) and on adatoms' sites and magnetism (5 of 6 right, but not Co's site).", "known_errors": "The search can miss a lower path or minimum. A second one, with other random starts and twice the effort, moved 5 of 58 random cases' barriers by over 0.1 eV: one down by 0.4 eV (53%), and four up by 8 to 14%. Another learned potential led DFT to a barrier over 0.1 eV lower in 2 of 27 (by 4 to 5%), and to such a deeper minimum in 1 of 28 (by 7% of its binding). Cells about twice as large moved 10 barriers by 0.05 eV on average (1.5% of their mean, but 45% of the smallest), and their binding energies by up to 7%, though the cases that depend most on the k-mesh weren't among them. In 4 cases VASP, on the same structures, differed by up to 0.02 eV in the barrier (at most 8%) and up to 0.13 eV in the binding energy (29% of that one).", "definitions": "A minimum counts if the guest has pulled none of the sheet's atoms from its place and lies within 3.1 Å of the defect's axis, or else only where no other was found. A landing is the lowest such one that an atom dropped from that side relaxed into, which can lie within the sheet, or at which the proposed paths stopped at over 0.5 Å from the middle on that side, if the way from there has the same top. A barrier is the path's top over that landing, so it leaves out the energy to get away again afterwards. The binding energy is the free atom's and the empty sheet's, less that of the deepest minimum that counts, which needn't lie on the path. A height is over the sheet's middle plane, as that lies about the atom. The solid metal is antiferromagnetic bcc Cr.", "empty_sheet": {"cell": "C66F6", "unstrained_lattice_constant_A": 2.455, "faces_are_alike": true, "widest_straight_channel_radius_to_the_nuclei_A": 1.74, "buckling_A": 0.48, "cell_moment_muB": {"r²SCAN+rVV10": 0.0, "HSE06+rVV10": 0.0, "rev-vdW-DF2": 0.0, "RPBE": 0.0}, "work_function_of_the_upper_face_eV": 4.32, "about": "This is the lowest form that was found from starts near the plain cut. One whose atoms have hopped to other sites could be lower.", "largest_move_as_the_opening_relaxed_A": 0.26}, "free_atom_moment_muB": {"r²SCAN+rVV10": 6.0, "HSE06+rVV10": 6.0, "rev-vdW-DF2": 6.0, "RPBE": 6.0}, "outcome": "A trap lies on the path, out of which the atom has to climb about 5.0 eV in r²SCAN+rVV10, more than the barrier from above.", "energies": {"barrier_from_above_eV": {"r²SCAN+rVV10": 0.65, "HSE06+rVV10": 0.7, "rev-vdW-DF2": 0.59, "RPBE": 0.55}, "binding_energy_eV": {"r²SCAN+rVV10": 0.49, "HSE06+rVV10": 0.32, "rev-vdW-DF2": 0.62, "RPBE": 0.04}, "top_over_the_free_atom_eV": {"r²SCAN+rVV10": 0.16, "HSE06+rVV10": 0.38, "rev-vdW-DF2": -0.03, "RPBE": 0.51}, "deepest_minimum_over_the_solid_metal_eV": {"r²SCAN+rVV10": 3.25}, "top_over_the_solid_metal_eV": {"r²SCAN+rVV10": 3.91}, "deepest_minimum_over_an_adatom_on_the_perfect_sheet_eV": {"r²SCAN+rVV10": -0.08, "HSE06+rVV10": -0.07, "rev-vdW-DF2": -0.21, "RPBE": -0.08}, "top_over_an_adatom_on_the_perfect_sheet_eV": {"r²SCAN+rVV10": 0.58, "HSE06+rVV10": 0.63, "rev-vdW-DF2": 0.38, "RPBE": 0.46}}, "agreement": {"barrier_from_above": "The 4 functionals span 0.15 eV (23% of r²SCAN+rVV10's value), and agree on the sign.", "binding_energy": "The 4 functionals span 0.58 eV (118% of r²SCAN+rVV10's value), and agree on the sign.", "top_over_the_free_atom": "The 4 functionals span 0.54 eV (338% of r²SCAN+rVV10's value), and differ in sign."}, "landing_from_above": {"height_A": 1.84, "nearest_neighbours_A": {"C": [1.95]}, "guest_hirshfeld_moment_muB": 4.18, "guest_bader_charge_e": 0.92, "largest_move_of_a_sheet_atom_A": 0.36, "cell_moment_muB": {"r²SCAN+rVV10": 4.0, "HSE06+rVV10": 4.0, "rev-vdW-DF2": 4.0, "RPBE": 4.0}, "work_function_of_the_upper_face_eV": 3.62}, "top_of_the_path": {"height_A": 1.44, "nearest_neighbours_A": {"C": [1.96, 2.31], "F": [2.13]}, "guest_hirshfeld_moment_muB": 3.96, "guest_bader_charge_e": 1.04, "largest_move_of_a_sheet_atom_A": 2.01, "cell_moment_muB": {"r²SCAN+rVV10": 4.0, "HSE06+rVV10": 4.0, "rev-vdW-DF2": 4.0, "RPBE": 4.0}, "work_function_of_the_upper_face_eV": 3.83, "energy_of_bending_the_sheet_alone_eV": 2.04}, "lower_minimum_with_an_atom_of_the_sheet_out_of_its_place": {"under_the_deepest_that_counts_eV": 4.33, "height_A": 0.02, "from_the_axis_A": 1.15, "nearest_neighbours_A": {"F": [1.77, 1.77], "C": [1.94, 1.98]}, "sheet_bonds_opened": ["C–F from 1.33 to 2.64 Å", "C–F from 1.33 to 2.71 Å"]}, "path": {"about": "From above to below, in r²SCAN+rVV10, without the finer mesh. Energies count from the landing from above, and the images' include the smearing's entropy.", "steps": [{"minimum_eV": 0.0, "height_A": 1.84, "nearest_neighbours_A": {"C": [1.95]}}, {"hop": "climbed", "top_eV": 0.66, "images_height_A": [1.84, 1.78, 1.44, 1.07, 0.22, 0.18], "images_eV": [0.0, 0.18, 0.66, 0.17, -0.96, -2.06], "images_cell_moment_muB": [4.0, 4.0, 4.0, 4.0, 4.0, 2.0]}, {"minimum_eV": -2.06, "height_A": 0.18, "nearest_neighbours_A": {"F": [1.76], "C": [1.98, 2.06]}}, {"hop": "climbed", "top_eV": -1.87, "images_height_A": [0.18, 0.08, -0.16, -0.34, -0.42, -0.56, -0.62, -0.69, -0.7], "images_eV": [-2.06, -1.87, -2.54, -3.14, -3.24, -3.3, -3.5, -3.63, -3.65], "images_cell_moment_muB": [2.0, 2.0, 2.0, 2.0, 2.0, 2.0, 2.0, 2.0, 2.0]}, {"minimum_eV": -3.65, "height_A": -0.7, "nearest_neighbours_A": {"F": [1.72, 1.73], "C": [1.95, 1.96]}}, {"hop": "not climbed, as it looked far lower than the highest"}, {"minimum_eV": -4.07, "height_A": -0.15, "nearest_neighbours_A": {"F": [1.75, 1.75], "C": [1.96, 1.97]}}, {"hop": "climbed", "top_eV": -1.71, "images_height_A": [-0.15, -0.06, 0.08, -0.04, 0.01, 0.15, 0.02], "images_eV": [-4.07, -4.02, -3.82, -4.14, -4.32, -1.72, -4.33], "images_cell_moment_muB": [2.0, 2.0, 2.0, 2.0, 2.0, 0.1, 2.0], "its_dips_relaxed": [{"minimum_eV": -4.32, "height_A": 0.02, "nearest_neighbours_A": {"F": [1.76, 1.77], "C": [1.94, 1.98]}}]}, {"minimum_eV": -4.33, "height_A": 0.02, "nearest_neighbours_A": {"F": [1.77, 1.77], "C": [1.94, 1.98]}}, {"hop": "not climbed, as it looked far lower than the highest"}, {"minimum_eV": -4.07, "height_A": 0.15, "nearest_neighbours_A": {"F": [1.75, 1.75], "C": [1.96, 1.97]}}, {"hop": "not climbed, as it looked far lower than the highest"}, {"minimum_eV": -3.65, "height_A": 0.7, "nearest_neighbours_A": {"F": [1.72, 1.73], "C": [1.95, 1.96]}}, {"hop": "a copy of another by symmetry", "top_eV": -1.87, "images_height_A": [0.7, 0.69, 0.62, 0.56, 0.42, 0.34, 0.16, -0.08, -0.18], "images_eV": [-3.65, -3.63, -3.5, -3.3, -3.24, -3.14, -2.54, -1.87, -2.06], "images_cell_moment_muB": [2.0, 2.0, 2.0, 2.0, 2.0, 2.0, 2.0, 2.0, 2.0]}, {"minimum_eV": -2.06, "height_A": -0.18, "nearest_neighbours_A": {"F": [1.76], "C": [1.98, 2.06]}}, {"hop": "a copy of another by symmetry", "top_eV": 0.66, "images_height_A": [-0.18, -0.22, -1.07, -1.44, -1.78, -1.84], "images_eV": [-2.06, -0.96, 0.17, 0.66, 0.18, 0.0], "images_cell_moment_muB": [2.0, 4.0, 4.0, 4.0, 4.0, 4.0]}, {"minimum_eV": 0.0, "height_A": -1.84, "nearest_neighbours_A": {"C": [1.95]}}], "crosses_this_far_from_the_axis_A": 1.2}, "structures": {"about": "Cartesian positions in Å, from r²SCAN+rVV10, of the guest and of 24 of the sheet's atoms about its way.", "cell": [[14.728, 0.0, 0.0], [-7.364, 12.755, 0.0], [0.0, 0.0, 14.0]], "empty": ["C 0.00 2.94 0.24", "C 2.47 -2.84 0.01", "C 2.54 -1.47 0.24", "C 2.54 1.47 -0.24", "C 3.69 0.72 -0.01", "C 3.69 -0.72 0.01", "C -3.69 -3.55 -0.11", "C -3.69 0.72 -0.01", "C -1.23 -4.97 0.11", "C -2.47 -2.84 0.01", "C -1.23 -3.56 -0.01", "C -3.69 -0.72 0.01", "C -2.54 -1.47 0.24", "C -2.54 1.47 -0.24", "C -2.47 2.84 -0.01", "C 1.23 -4.97 0.11", "C 0.00 -2.94 -0.24", "C 1.23 -3.56 -0.01", "F -1.50 -0.87 0.82", "F -1.50 0.87 -0.82", "F 0.00 1.74 0.82", "F 1.50 0.87 -0.82", "F 1.50 -0.87 0.82", "F 0.00 -1.74 -0.82"], "landing_from_above": ["Cr 0.00 -2.21 1.80", "C 0.00 2.94 0.20", "C 2.48 -2.85 0.13", "C 2.57 -1.47 0.25", "C 2.55 1.47 -0.28", "C 3.70 0.72 -0.05", "C 3.70 -0.71 0.00", "C -3.70 -3.55 -0.02", "C -3.70 0.72 -0.05", "C -1.23 -4.97 0.17", "C -2.48 -2.85 0.13", "C -1.24 -3.55 0.17", "C -3.70 -0.71 0.00", "C -2.57 -1.47 0.25", "C -2.55 1.47 -0.29", "C -2.47 2.84 -0.05", "C 1.23 -4.97 0.17", "C 0.00 -2.83 -0.05", "C 1.24 -3.55 0.17", "F -1.49 -0.82 0.82", "F -1.50 0.86 -0.86", "F 0.00 1.73 0.78", "F 1.51 0.87 -0.86", "F 1.49 -0.82 0.82", "F 0.00 -1.94 -1.12"], "top_of_the_path": ["Cr -0.57 -1.71 0.83", "C -0.02 2.93 0.24", "C 2.45 -2.86 0.13", "C 2.53 -1.47 0.23", "C 2.56 1.49 -0.23", "C 3.69 0.73 0.05", "C 3.67 -0.71 0.10", "C -3.69 -3.55 -0.10", "C -3.70 0.76 -0.40", "C -1.23 -4.98 -0.01", "C -2.47 -2.87 -0.36", "C -1.22 -3.60 -0.33", "C -3.71 -0.69 -0.46", "C -2.58 -1.50 -0.65", "C -2.58 1.59 -0.55", "C -2.50 2.88 -0.04", "C 1.23 -4.97 0.15", "C 0.07 -2.93 -0.56", "C 1.24 -3.58 0.00", "F -1.46 -0.96 -1.19", "F -1.51 1.25 -1.28", "F -0.06 1.64 0.65", "F 1.57 0.92 -0.92", "F 1.36 -0.82 0.64", "F 0.33 -2.47 -1.86"]}, "run_times": ["relaxation with r²SCAN+rVV10 in our DFT code (2 atoms): 4 s on 8 vCPUs (AMD EPYC).", "starting structures, relaxed by the learned potential PET-MAD-S 1.6 (72 atoms): 56 s on 4 vCPUs (AMD EPYC).", "r²SCAN+rVV10 relaxations in our DFT code, with searches for lower electronic states, 21 runs (72 to 73 atoms): 156 to 1,343 s each on 16 vCPUs (AMD EPYC, Intel Xeon).", "a search for resting places and paths, by the learned potential PET-MAD-S 1.6 (73 atoms): 1,752 s on 8 vCPUs (Intel Xeon).", "r²SCAN+rVV10 climbing elastic band in our DFT code, with a search for lower electronic states at its top, 3 runs (73 atoms): 1,202 to 3,046 s each on 16 vCPUs (AMD EPYC, Intel Xeon).", "single points in our DFT code, with searches for lower electronic states, by r²SCAN+rVV10, rev-vdW-DF2, RPBE, 4 runs (1 to 73 atoms): 74 to 865 s each on 16 vCPUs (AMD EPYC, Intel Xeon).", "HSE06+rVV10 single point in our DFT code, started from r²SCAN+rVV10's, with searches for lower electronic states, 2 runs (73 atoms): 868 to 1,132 s each on 16 vCPUs (Intel Xeon).", "single points in our DFT code, with searches for lower electronic states, by r²SCAN+rVV10 (72 atoms): 213 s on 16 vCPUs (Intel Xeon).", "HSE06+rVV10 single point in our DFT code, started from r²SCAN+rVV10's, with searches for lower electronic states (1 atoms): 19 s on one H200.", "HSE06+rVV10 single point in our DFT code, started from r²SCAN+rVV10's, with searches for lower electronic states (72 atoms): 44 s on one H100.", "r²SCAN+rVV10 relaxation of the solid metal in our DFT code (2 atoms): 27 s on 8 vCPUs (AMD EPYC)."]}